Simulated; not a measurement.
{"formula": "ZnS", "space_group": "F-43m", "property": "the volume at which its energy is least, and the bulk modulus", "method": {"name": "AFQMC on the volume, starting from the crystal as relaxed in r²SCAN", "program": "Our DFT code; VASP 6.6.1", "by_quantity": ["bulk modulus: AFQMC, under hydrostatic pressure; in a supercell of 8 atoms, carried to the infinite crystal by the RPA", "volume: AFQMC; in a supercell of 8 atoms, carried to the infinite crystal by the RPA"], "in_general": "Auxiliary-field quantum Monte Carlo (AFQMC), without a constraint, in a supercell of up to 168 electrons, carried to the infinite crystal by Hartree–Fock and the random-phase approximation (RPA). It takes three volumes, without vibrations. For twelve simple crystals its volumes lay 0.9% above the measurements in Goldzak et al. (2022) on average, and r²SCAN's 1.2%. Its bulk moduli missed by 2% (at most 8%), and r²SCAN's by 3%. Our DFT code does the random walk, with harder atomic datasets than a ground state's, at their own cutoff. VASP gives Hartree–Fock and the RPA. Our own scripts choose the supercells, extrapolate in the basis and the k-mesh, and add the parts.", "caveats": ["Our DFT code calculated the energy by auxiliary-field quantum Monte Carlo (AFQMC) at 17.71, 19.57 and 21.63 Å³ per atom, in a supercell of 8 atoms at one k-point, with a basis made from PBEsol's orbitals. VASP carried it to the infinite crystal by the random-phase approximation (RPA) on Hartree–Fock orbitals.", "The errors are judged from the walk's noise, and from our tests on other crystals against measurements and in larger supercells."]}, "notes": ["Our DFT code calculated the energy by auxiliary-field quantum Monte Carlo (AFQMC) at 17.71, 19.57 and 21.63 Å³ per atom, in a supercell of 8 atoms at one k-point, with a basis made from PBEsol's orbitals. VASP carried it to the infinite crystal by the random-phase approximation (RPA) on Hartree–Fock orbitals.", "The errors are judged from the walk's noise, and from our tests on other crystals against measurements and in larger supercells. The curve's shape is r²SCAN's: the volume takes only its slope from AFQMC, and the bulk modulus its curvature too."], "structure": {"cell": {"a": 5.39}, "sites": [["Zn", "4a", 0, 0, 0], ["S", "4c", 0.25, 0.25, 0.25]], "relaxed_in": "r²SCAN", "starting_structure": "a measured one from the Crystallography Open Database"}, "values": {"volume_by_AFQMC_in_Å³_per_atom": 19.71, "correction_by_AFQMC_to_the_volume_in_%": 0.7, "bulk_modulus_by_AFQMC_in_GPa": 84}, "notes_on_the_results": {"notes": ["Volume by AFQMC: 19.71 ± 0.21 Å³ per atom, with the atoms at rest, which is 0.7% larger than r²SCAN's 19.57. That makes a = 5.403 ± 0.020 Å. The difference is no more than the error, so it doesn't settle which volume is the larger.", "Bulk modulus by AFQMC: 84 ± 7 GPa, at that volume. On the same path r²SCAN gives 78 GPa, at its own volume.", "From the smallest volume to the largest, AFQMC's energy changes by −21 meV per atom, and r²SCAN's by −7. Of AFQMC's, Hartree–Fock gives −240, the RPA's correlation 207 and the walk 11.", "Found in the same way, and set against r²SCAN's, the volume with Hartree–Fock alone is far over 5% larger, and with the RPA on Hartree–Fock orbitals it is about 1% larger."], "on_the_method": {"uncertainty_of_the_calculation": {"bulk modulus": "7.0 GPa", "volume": "0.21 Å³ per atom"}}}, "run_times": {"this_calculation": ["Our DFT code, PBEsol ground state (2 atoms, 80 k-points): 6 s on 4 vCPUs (Intel Xeon).", "Our DFT code, r²SCAN relaxation in a fixed cell, 3 runs (2 atoms, 1,024 k-points, 1 step): 5 to 7 s each on 4 vCPUs (Intel Xeon), summing to 18 s.", "Our DFT code, free-projection AFQMC energy with its PBEsol orbitals, 3 runs (8 atoms, 1 k-point, 72 correlated electrons, 234 orbitals): from 8.3 min (statistical error of 1.0 meV per atom) to 11 min (statistical error of 1.4 meV per atom) on 32 vCPUs (Intel Xeon), summing to 29 min."]}}